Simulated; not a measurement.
{"capacitor": "A film of wurtzite Al₀.₆₇Sc₀.₃₃N (0001), 8 cation planes thick, at the polar bulk's lattice, between W(110) electrodes", "model": "It's a periodic stack at 0 K, which starts as one domain with abrupt, coherent interfaces, though the search may move their outermost anions. One slab of the electrode joins the film's top to the next image's bottom, which shorts the capacitor. The cell's area is 82.9 Å², each plane has 9 of the film's cations, and the electrodes are strained onto it. The alloy is one ordered arrangement, with the same composition in every layer, and its rarer cations in zigzag chains of neighbours across the film, so its gap can differ from a random alloy's. Unless a change is named, the film starts stoichiometric, in whole bilayers. Polarisation is counted from the flat, layered form's, so it points to the metal-polar face.", "method": "Plane-wave PAW DFT in VASP 6.6.1 at 520 eV, with 3 irreducible k-points, Gaussian smearing of 0.15 eV and no spin. For each face the learned potential PET-MAD proposed structures, from a basin-hopping search of the registry and the outermost atoms' places, at one orientation of the electrode. Where it found several low ones, they were ranked by three DFT steps each, in a film of 6 cation planes whose middle was held as in the bulk. The whole stack's atoms and its third cell vector were then relaxed in r²SCAN+rVV10, with PET-MAD proposing the steps. Every other method is a single point on that structure. A barrier is the distance from the Fermi level to the film's band edge, extrapolated to its outermost cations along the straight line of the electrostatic potential at its middle's atoms, whose slope is the field. In a polar (001) fluorite that line is fitted with a tail from each face, which falls to 31% a plane, so its field is the one that the middle would have without the faces' distortions. r²SCAN+rVV10's edges are those of a crystal that repeats the film's middle, on a Γ-centred mesh and without spin–orbit coupling. Each other method's edges are those, moved by its difference from r²SCAN+rVV10 in the bulk. r²SCAN+rVV10, PBEsol, LDA and RPBE, whose gaps are too small, are each self-consistent in the whole stack, as is TASK, whose gap is wider. The values with HSE06's edges keep r²SCAN+rVV10's potential and Fermi level in the stack. The polarisation is the Berry phase of the crystal that repeats the middle, and the displacement field adds the electrons' response to the film's field, by PBEsol's optical permittivity. A layer's offset is null where it lacks a fifth or more of the bulk's anions. A contact is a pair within 1.2 times the sum of its covalent radii, and isn't a bond where anions lie between two metals.", "known_errors": "These ideal interfaces miss our marks against measured ones, which are rough, oxidised and full of defects. Our 52 barriers with HSE06's edges are a mean of 0.6 eV (28%) off, counting three that we couldn't calculate as wholly wrong, and their changes between electrodes 0.47 eV (94%), with 71% of signs right. In GaN the Fermi level always came out too near the valence band, by up to 1.2 eV. In our own tests, HSE06 in the whole stack differed from its edges alone by a mean of 0.15 eV, and by up to 0.7 (25%). An electrode twice as thick moved two stacks' barriers by up to 0.07 eV (3%), and Quantum ESPRESSO matched VASP's PBEsol barriers to a mean of 0.01 eV (under 1%). The barriers' changes on switching also miss our mark. Eight are a mean of 0.7 eV (130%) from measured ones, which is worse than guessing no change. SrRuO₃'s screening length on BaTiO₃ is 2.1 and 3.4 times two measured ones. An electrode twice as thick moved two stacks' changes by 0.05 eV (14 and 10%). Faces of nearly the same energy can have very different barriers, and the search can miss a lower one. Between HfO₂, Hf₀.₅Zr₀.₅O₂ and ZrO₂ on one electrode, beyond the usual shift between those films, 30% of the barriers differed by over 0.25 eV (14% of their mean), and the worst by 2.5 eV, which can reverse the change on switching. So such a difference may come from the face that was found, and not from the film or electrode.", "numerical_checks": "The relaxation took 12 DFT points, and left a largest force of 0.027 eV/Å. A single point with spin ended with no moment over 0.05 µB. A finer k-mesh moves PBEsol's barriers by up to 0.012 eV (0.4% of its gap), and the voltage across the film from 0.473 to 0.460 V (by 3%).", "the_film's_bulk": {"lattice": "stress-free", "atoms_in_its_cell": 12, "that_cell's_r²SCAN+rVV10_edges_A": [5.636, 5.657, 4.96], "angles_deg": [90.0, 90.0, 119.9], "gaps_eV": {"r²SCAN+rVV10": 3.28, "PBEsol": 2.8, "LDA": 2.75, "RPBE": 2.94, "TASK": 3.93, "HSE06": 4.2}, "the_polar_phase's_r²SCAN+rVV10_polarisation_across_the_film_uC_per_cm2": 106.3, "its_PBEsol_optical_permittivity": 5.7}, "the_electrodes": {"crystal": "bcc W", "face": "W(110)", "r²SCAN+rVV10_bulk_a_b_c_A": [3.153, 3.153, 3.153], "principal_strains_to_fit_the_film_percent": [3.2, -4.7], "atomic_planes": 5, "atoms_in_its_first_plane": {"W": 12}}, "on_switching": {"about": "The downward state is the upward one inverted. Each polarity has its own lowest interfaces, so these include any change in their bonding or registry, which a real electrode may not follow. The effective screening length is ε₀ times the barrier's change over the displacement field's, and is negative where that bonding outweighs the imperfect screening.", "either_electrode": {"electron_barrier_with_the_polarisation_pointing_away_less_towards_it_eV": {"r²SCAN+rVV10": -0.51, "PBEsol": -0.47, "LDA": -0.45, "RPBE": -0.49, "TASK": -0.55, "the_methods_agree_in_sign": "yes", "PBEsol_on_a_finer_k-mesh": -0.46}, "r²SCAN+rVV10_effective_screening_length_A": -0.021}}, "polarised_upwards": {"outcome": "It stays polar, with 103% of the bulk's polarisation across its middle.", "between_the_outermost_cation_planes_A": 17.45, "barriers_at_the_bottom_and_top_eV": {"HSE06's edges on r²SCAN+rVV10's line-up": {"for_electrons": [1.32, 1.84], "for_holes": [2.94, 2.42]}, "r²SCAN+rVV10": {"for_electrons": [0.98, 1.5], "for_holes": [2.36, 1.85]}, "PBEsol": {"for_electrons": [0.76, 1.23], "for_holes": [2.1, 1.63]}, "LDA": {"for_electrons": [0.73, 1.18], "for_holes": [2.09, 1.63]}, "RPBE": {"for_electrons": [0.85, 1.34], "for_holes": [2.16, 1.67]}, "TASK": {"for_electrons": [1.32, 1.87], "for_holes": [2.67, 2.12]}, "PBEsol_on_a_finer_k-mesh": {"for_electrons": [0.76, 1.22], "for_holes": [2.1, 1.64]}}, "upward_field_in_the_film_MV_per_cm": {"r²SCAN+rVV10": 2.9, "PBEsol": 2.7, "LDA": 2.6, "RPBE": 2.8, "TASK": 3.2}, "r²SCAN+rVV10_in_the_middle": {"upward_polarisation_of_its_structure_at_no_field_uC_per_cm2": 109.4, "upward_displacement_field_uC_per_cm2": 110.9, "strain_across_the_film_percent": 0.4}, "r²SCAN+rVV10_cation_planes_from_the_bottom": {"height_A": [0.0, 2.49, 4.98, 7.47, 9.96, 12.45, 14.94, 17.45], "cations'_offset_above_their_layer's_anions_A": [0.55, 0.52, 0.52, 0.52, 0.52, 0.52, 0.52, 0.55], "that_offset_in_the_bulk_A": [0.5, 0.5, 0.5, 0.5, 0.5, 0.5, 0.5, 0.5], "states_at_the_Fermi_level_per_eV_and_cation": [0.047, 0.0047, 0.00064, 0.0001, 0.00023, 0.0011, 0.0091, 0.041], "cations'_mean_Bader_charge_e": [2.18, 2.22, 2.22, 2.22, 2.22, 2.22, 2.22, 2.08]}, "r²SCAN+rVV10_interfaces": {"bottom": {"outermost_cations_to_the_electrode's_first_plane_A": 2.57, "that_plane's_buckling_A": 0.25, "outermost_non-metals'_heights_beyond_those_cations_A": {"N": [0.13, 0.26, 0.42, 0.47, 0.62, 0.67, 0.7, 0.73, 0.91]}, "contacts_from_the_film_to_the_electrode": [{"pair": "N–W", "per_nm2": 18.1, "shortest_and_mean_A": [2.06, 2.31]}, {"pair": "Al–W", "per_nm2": 18.1, "shortest_and_mean_A": [2.68, 3.05]}, {"pair": "Sc–W", "per_nm2": 15.7, "shortest_and_mean_A": [2.7, 3.31]}], "Bader_charge_of_the_electrode's_nearer_half_e_per_nm2": 3.34, "outermost_non-metals'_mean_Bader_charges_e": {"N": -2.01}, "search": "PET-MAD relaxed 192 structures, and DFT tried 4. In J/m² over the chosen one they had 0.00, 0.02, 0.15, 0.16 in r²SCAN+rVV10, roughly, and 0.00, 0.16, 0.21, 0.25 on PET-MAD."}, "top": {"outermost_cations_to_the_electrode's_first_plane_A": 2.61, "that_plane's_buckling_A": 0.36, "outermost_non-metals'_heights_beyond_those_cations_A": {"N": [-0.65, -0.62, -0.61, -0.57, -0.57, -0.55, -0.55, -0.52, -0.33]}, "contacts_from_the_film_to_the_electrode": [{"pair": "N–W", "per_nm2": 1.2, "shortest_and_mean_A": [2.72, 2.72]}, {"pair": "Al–W", "per_nm2": 19.3, "shortest_and_mean_A": [2.76, 3.04]}, {"pair": "Sc–W", "per_nm2": 18.1, "shortest_and_mean_A": [2.8, 3.52]}], "Bader_charge_of_the_electrode's_nearer_half_e_per_nm2": -3.75, "outermost_non-metals'_mean_Bader_charges_e": {"N": -2.21}, "search": "PET-MAD relaxed 192 structures, and DFT tried 4. In J/m² over the chosen one they had 0.01, 0.00, 0.28, 0.30 in r²SCAN+rVV10, roughly, and -0.11, 0.00, 0.14, 0.14 on PET-MAD."}}, "r²SCAN+rVV10_structure": {"formula": "Sc24N72Al48W60", "cell_A": [[5.636, 0.0, 0.0], [-2.818, 14.715, 0.0], [-1.71, -2.887, 31.561]], "only_these_atoms_are_printed": "those from 0.7 Å inside the outermost cations' planes to 3.7 Å outside", "atoms_x_y_z_A": "W 4.99 0.52 -2.72; W 0.66 10.18 -2.69; W 2.32 7.72 -2.67; W -1.36 12.58 -2.64; W 1.38 5.38 -2.60; W 0.47 2.83 -2.57; W 4.31 5.24 -2.53; W 3.32 10.22 -2.52; W 1.44 12.76 -2.51; W 2.18 0.25 -2.48; W 3.15 2.82 -2.47; W -0.60 7.80 -2.46; N 4.63 1.88 -0.91; N 1.76 3.13 -0.73; N 1.77 6.67 -0.70; N -1.28 11.63 -0.67; N 1.96 9.76 -0.62; N 1.61 12.82 -0.47; N -0.99 8.01 -0.42; N 2.02 0.06 -0.26; Sc 2.73 14.61 -0.15; N -0.84 4.93 -0.13; Sc -0.15 9.86 -0.04; Sc 2.75 4.92 -0.01; Al 2.83 1.70 0.00; Al 2.81 8.12 0.02; Al -0.15 13.03 0.02; Al 0.00 3.27 0.03; Al 2.65 11.42 0.05; Al 0.02 6.56 0.09; N 0.10 6.69 16.80; N 2.90 7.99 16.84; N 0.05 12.91 16.85; N 0.01 3.11 16.88; N 2.79 1.78 16.89; N 5.37 0.00 16.90; N 2.90 11.62 16.90; N 2.65 4.87 16.93; N -0.18 9.80 17.13; Sc -0.92 4.93 17.36; Sc -0.99 14.67 17.41; Sc 1.95 9.78 17.43; Al 4.59 1.64 17.45; Al 1.88 6.52 17.45; Al 1.83 13.07 17.47; Al -0.95 8.10 17.48; Al 1.79 3.27 17.49; Al -0.95 11.49 17.53; W -0.33 9.75 19.84; W 1.63 14.70 19.98; W -2.23 12.23 20.03; W 0.59 12.29 20.04; W -0.25 2.46 20.05; W 2.58 2.34 20.05; W 3.38 4.91 20.06; W 1.52 7.38 20.10; W -1.29 7.33 20.11; W 0.64 4.93 20.12; W 2.50 9.77 20.19; W -1.23 14.66 20.20"}}, "run_times": ["r²SCAN+rVV10 relaxation of the film's bulk crystal in VASP (12 atoms): 1,844 s on 32 vCPUs (AMD EPYC).", "r²SCAN+rVV10, PBEsol, LDA, RPBE, TASK band edges of the film's bulk crystal in VASP (12 atoms): 82 s on 32 vCPUs (Intel Xeon).", "HSE06 band edges of the film's bulk crystal in VASP (12 atoms): 927 s on 32 vCPUs (AMD EPYC).", "r²SCAN+rVV10 Berry phases and PBEsol optical permittivity of the film's bulk crystal in VASP (12 atoms): 672 s on 32 vCPUs (AMD EPYC).", "r²SCAN+rVV10 relaxation of an electrode's bulk crystal in VASP (2 atoms): 181 s on 16 vCPUs (AMD EPYC).", "search for an interface's structure with the learned potential PET-MAD, 2 runs (132 atoms): 449 to 758 s each on 32 vCPUs (AMD EPYC, Intel Xeon).", "first relaxation of a capacitor with the learned potential PET-MAD, 8 runs (168 to 204 atoms): 21 to 51 s each on 8 vCPUs (AMD EPYC).", "r²SCAN+rVV10 relaxation of a capacitor in VASP, with steps from PET-MAD, 9 runs (168 to 204 atoms): 2,080 to 6,997 s each on 32 vCPUs (AMD EPYC, Intel Xeon).", "r²SCAN+rVV10 single point of a capacitor in VASP, with Bader charges by critic2 (204 atoms): 1,304 s on 32 vCPUs (Intel Xeon).", "PBEsol, LDA, RPBE single points of a capacitor in VASP (204 atoms): 1,880 s on 32 vCPUs (AMD EPYC).", "PBEsol single point of a capacitor in VASP (204 atoms): 1,081 s on 32 vCPUs (AMD EPYC).", "r²SCAN+rVV10 single point of a capacitor with spin in VASP (204 atoms): 3,350 s on 32 vCPUs (AMD EPYC).", "TASK single point of a capacitor in VASP (204 atoms): 2,577 s on 32 vCPUs (AMD EPYC).", "r²SCAN+rVV10 band edges and Berry phase of a crystal that repeats the film's middle in VASP (12 atoms): 82 s on 32 vCPUs (Intel Xeon)."]}